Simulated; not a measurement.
{"step": "acac* → CH3C(O)CHC(CH2)O* + H*", "abbreviations": {"acac": "acetylacetonate, C5H7O2"}, "face": "CoAl(110)", "about": "Part of a network of reactions for the thermal atomic layer deposition of CoAl on itself. The slab was cut from the crystal at rev-vdW-DF2's lattice (a = 2.839 Å), and is 6.2 Å thick, with its lowest 50% of atoms held and Al and Co outermost. It's the face that NiAl and RhAl have lowest in rev-vdW-DF2, and its surface energy is 5% above that of CoAl's own lowest, (210), at the middle of the film's range of chemical potentials. In rev-vdW-DF2's tests of this slab with Cl, CO and an adatom, a finer k-mesh than the energies' moved an energy of adsorption by up to 0.02 eV (0.8%), a wider cell (where the site was the same) by 0.006 eV (0.3%), and more held layers by 0.04 eV (1.9%), where the percentages are of those energies' mean size. The clean slab has no moment in rev-vdW-DF2, but r²SCAN+rVV10 has a magnetic state that is 41 meV an atom lower, which isn't used.", "method": "Plane-wave PAW DFT in our DFT code. rev-vdW-DF2 made the structures and vibrations, from starts that learned potentials proposed, and r²SCAN+rVV10, optB88-vdW and RPBE are single points on those structures. optB88-vdW is close kin to rev-vdW-DF2, so their agreement shows little, and RPBE has no dispersion, so it binds large fragments too weakly. A star marks what is adsorbed. Each fragment is alone in its cell on a clean face, where a film that grows is crowded and rough. Energies are electronic, with no zero-point energy unless they say so. The slab is Al32Co32, with its lowest 32 atoms held, in a cell of 0.91 nm² by 22.5 Å, with a dipole correction. Its k-mesh is 2×2 shifted for structures and 3×3 shifted for energies, which are extrapolated from a Gaussian smearing of 0.2 eV. Each energy had a search for lower electronic states. rev-vdW-DF2's also tested for a magnet, and the other methods have spin only where it found one. Wavenumbers are with the slab held still, so by the reduced mass the stretch of a bond to one of its atoms is too low, by up to about half where that atom is much the lighter. Reactants and products are each at their lowest found, and apart, from runs that aren't among those timed here. Atoms count as bonded within 1.22 times the sum of their covalent radii plus 0.1 Å, and hollows of different stacking aren't told apart.", "search": "The learned potential PET-MAD began 18 scans and 40 guesses with the bonds half made, and refined the lowest, which it also tried at 24 other places. Another learned potential climbed from 32 copies of the lowest tops. DFT tried 3 of the lowest paths, and a lower one may exist. Moves between sites and conformers are taken to be faster than the step. One calculator jumped between all these structures, which is the likely cause of any warning on its trajectory's energy.", "known_errors": ["Against 15 barriers of small molecules on Ru, Rh, Ir and NiAl, derived from measurements (three are those of functionals that match molecular beams, one of them RPBE), the mean absolute error was 0.41 eV (46% of the mean size) in rev-vdW-DF2, 0.50 (55%) in r²SCAN+rVV10, 0.35 (39%) in optB88-vdW and 0.16 (18%) in RPBE. On average rev-vdW-DF2 put the 7 from the gas 0.56 eV (77%) too low, the 5 splittings on the surface 0.29 eV (31%) too low and the 3 recombinations 0.28 eV (22%) too high. In rev-vdW-DF2, 29 differences between them of over 0.2 eV (0.87 on average) were 58% off, and 86% had the right sign. So rev-vdW-DF2 missed our pass mark (0.2 eV and 25%, with differences under 50% off and 85% right in sign). RPBE met it. Trends between faces are barely tested. No measured case had a halogen, a precursor or a large ligand, or was on Mo or a silicide.", "A random 162 steps were searched again on PET-MAD alone, about three times as hard and from another seed. In rev-vdW-DF2 its top was over 0.1 eV lower (about 14% of a typical barrier) in 24, and that much higher in 11. Only 10 of the lower ones were converged saddles that lead to the products, and those were at most 0.5 eV lower.", "As a test of the program alone, VASP made r²SCAN+rVV10 single points on the same structures for 1099 steps of smaller fragments without spin. Its barriers differed from our DFT code's by a mean 0.004 eV (0.6% of their mean size), and by at most 0.03."], "outcome": "The top is a saddle that was converged on DFT's forces, with a negative curvature along its mode. DFT relaxations from its two sides gave the structures before and after it. Those could stop at 0.05 eV/Å, so either may be a shelf and no true minimum.", "top_above_the_reactants_eV": {"rev-vdW-DF2": 0.56, "r²SCAN+rVV10": 0.63, "optB88-vdW": 0.61, "RPBE": 0.73, "range": "0.17 eV, 27% of their mean size (0.07 eV without RPBE)"}, "reaction_energy_eV": {"rev-vdW-DF2": -0.35, "r²SCAN+rVV10": -0.32, "optB88-vdW": -0.31, "RPBE": -0.24, "range": "0.11 eV, 36% of their mean size (0.04 eV without RPBE)", "signs": "agree"}, "rates": {"about": "By transition-state theory, at kT/h over the highest in free energy of the top and the two sides, with no tunnelling, diffusion or count of equivalent paths. Where two fragments meet, a constant is per site, and is to be multiplied by both coverages. The adsorbate's atoms vibrate harmonically on a rigid slab, with imaginary modes and those under 50 cm⁻¹ raised to that, which understates the entropy of what is loosely bound.", "°C": [200, 300, 400], "forward": {"rev-vdW-DF2_zero_point_change_to_the_top_eV": -0.12, "rev-vdW-DF2_prefactor_over_the_top_at_300_°C_per_s": "5.1e+12", "log10_rate_constant_per_s": {"rev-vdW-DF2": [8.0, 8.9, 9.5], "r²SCAN+rVV10": [7.3, 8.3, 9.0], "optB88-vdW": [7.5, 8.4, 9.1], "RPBE": [6.2, 7.4, 8.2], "range": [1.8, 1.5, 1.3], "range_without_RPBE": [0.7, 0.6, 0.5]}}, "backward": {"rev-vdW-DF2_zero_point_change_to_the_top_eV": 0.01, "rev-vdW-DF2_prefactor_over_the_top_at_300_°C_per_s": "7.0e+12", "log10_rate_constant_per_s": {"rev-vdW-DF2": [3.1, 4.8, 6.0], "r²SCAN+rVV10": [2.6, 4.4, 5.7], "optB88-vdW": [2.9, 4.7, 5.9], "RPBE": [2.4, 4.3, 5.6], "range": [0.7, 0.5, 0.4], "range_without_RPBE": [0.5, 0.4, 0.3]}}}, "in_rev-vdW-DF2": {"apart": {"acac*": "C to 1 Co (×2); O to 1 Al and 1 Co (×2); C to 1 Al and 1 Co", "CH3C(O)CHC(CH2)O*": "C to 1 Co (×2); C to 1 Al and 1 Co (×2); O to 1 Al; O to 1 Al and 1 Co", "H*": "H to 2 Co"}, "along_the_path": {"before": {"eV_against_the_top_on_the_structures_mesh": -0.47, "parting_C10–H11_Å": 1.1, "bonded": "C to 1 Co (×3); O to 2 Al and 1 Co; O to 2 Al"}, "top": {"eV_against_the_top_on_the_structures_mesh": 0.0, "parting_C10–H11_Å": 1.5, "bonded": "C to 1 Co (×3); O to 1 Al and 1 Co; C to 1 Al and 1 Co; H to 1 Co; O to 2 Al"}, "after": {"eV_against_the_top_on_the_structures_mesh": -0.78, "parting_C10–H11_Å": 2.65, "bonded": "C to 1 Co (×3); O to 1 Al and 1 Co; C to 1 Al and 1 Co; H to 1 Al and 2 Co; O to 2 Al"}}, "at_the_top": {"bonds_to_the_slab_Å": {"C5–Co(s)": [2.09], "O6–Al(s)": [1.91], "O6–Co(s)": [2.0], "C7–Co(s)": [2.08], "C9–Co(s)": [1.99], "C9–Al(s)": [2.52], "C10–Co(s)": [2.21], "H11–Co(s)": [1.51], "O14–Al(s)": [1.92, 2.08]}, "own_bonds_Å": {"C1–C5": 1.5, "C5–O6": 1.36, "C5–C7": 1.47, "C7–C9": 1.44, "C9–C10": 1.5, "C9–O14": 1.41}, "bader_charge_e": -1.98, "bader_charges_e": {"C1": 0.03, "C5": 0.45, "O6": -1.27, "C7": -0.17, "C9": 0.36, "C10": -0.12, "O14": -1.35}, "work_function_eV": {"clean": 5.0, "with_it": 4.08}, "d_band_centre_of_the_bonded_atoms_when_clean_eV": -0.72, "largest_move_of_a_slab_atom_Å": 0.26, "wavenumbers_cm-1": "813i 113 143 157 215 239 252 257 292 326 355 378 398 440 492 511 587 649 780 791 839 884 962 1001 1064 1109 1150 1170 1243 1262 1349 1393 1397 1421 1422 1956 2912 2939 2989 3005 3008 3029", "structure_Å": "C1 0.00 0.00 2.97; H2 -0.96 0.53 3.03; H3 0.17 -0.51 3.94; H4 0.80 0.73 2.80; C5 -0.02 -1.02 1.87; O6 1.21 -1.44 1.45; C7 -1.12 -1.99 1.83; H8 -2.02 -1.64 2.35; C9 -1.02 -3.41 1.64; C10 -2.13 -4.34 2.04; H11 -3.25 -5.08 1.38; H12 -1.75 -5.17 2.64; H13 -2.89 -3.79 2.61; O14 0.24 -4.01 1.50; Co(s) 0.43 -0.43 -0.08; Al(s) 1.39 -2.87 0.20; Co(s) -1.32 -2.60 -0.15; Al(s) -0.17 -5.11 -0.02; Co(s) -2.69 -4.96 -0.01"}}, "run_times": ["a search for a fragment's poses with the learned potential PET-MAD (78 atoms): 763 s on 16 vCPUs (AMD EPYC).", "a search for a step's saddles with the learned potential PET-MAD (78 atoms): 865 s on 16 vCPUs (AMD EPYC).", "rev-vdW-DF2 search for a saddle and its ends in our DFT code, with the learned potential PET-MAD choosing the steps (78 atoms): 1,855 s on 16 vCPUs (AMD EPYC).", "rev-vdW-DF2 relaxation of a slab in our DFT code (64 atoms): 17 s on 16 vCPUs (AMD EPYC).", "rev-vdW-DF2 single point on a slab in our DFT code, with a search for lower electronic states, 3 runs (64 to 78 atoms): 11 to 311 s each on 16 vCPUs (AMD EPYC).", "r²SCAN+rVV10 single point on a slab in our DFT code, with a search for lower electronic states, 2 runs (64 to 78 atoms): 62 to 127 s each on 16 vCPUs (AMD EPYC).", "optB88-vdW single point on a slab in our DFT code, with a search for lower electronic states, 2 runs (64 to 78 atoms): 23 to 35 s each on 16 vCPUs (AMD EPYC).", "RPBE single point on a slab in our DFT code, with a search for lower electronic states, 2 runs (64 to 78 atoms): 15 to 20 s each on 16 vCPUs (AMD EPYC).", "searches for saddles and their ends with a learned potential, and not DFT (78 atoms): 18 s on one shared H100.", "rev-vdW-DF2 force constants of an adsorbate by finite differences in our DFT code, 3 runs (78 atoms): 243 to 343 s each on 16 vCPUs (AMD EPYC)."]}